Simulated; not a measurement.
{"formula": "Ag8In", "space_group": "I4/mmm", "property": "plasma frequency and Fermi velocity", "method": {"name": "r²SCAN", "program": "The DFT code and BoltzTraP2 26.3.1", "known_error": "In our tests on 28 metals, its plasma frequencies missed the measured ones by 13% in the median and were mostly too high, most of all in the magnets Fe and FeSn, at 1.7 and 2.6 times the measured."}, "notes": ["BoltzTraP2 interpolated the bands from 16445 irreducible k-points. The sums over the Fermi surface are at 300 K, without spin–orbit coupling. The plasma frequency is Drude's, unscreened. All electrons are taken to have one mean free path λ, which isn't calculated. Correlations that make electrons heavier are left out."], "values": {"plasma_frequency_eV": 7.76, "rms_fermi_velocity_1e5_m_per_s": 12.3, "resistivity_times_mean_free_path_1e-16_ohm_m2": 10.4, "lowest_plasma_frequency_eV": 7.64, "highest_plasma_frequency_eV": 8.0, "resistivity_times_mean_free_path_along_best_axis_1e-16_ohm_m2": 9.63, "resistivity_times_mean_free_path_along_worst_axis_1e-16_ohm_m2": 10.8}, "structure": {"cell": {"a": 8.74, "c": 4.187}, "sites": [["Ag", "8h", 0.3315, 0.3315, 0], ["Ag", "8i", 0.3354, 0, 0], ["In", "2a", 0, 0, 0]], "relaxed_in": "r²SCAN", "starting_structure": "a calculated one from the Alexandria database"}, "ground_state": {"method": "r²SCAN", "program": "dft", "energy_above_hull_meV_per_atom": 7, "magnetic_order": "none"}, "notes_on_the_results": {"notes": ["The plasma frequency is 7.64 eV in the ab plane and 8.00 along c, with a root mean square of 7.76. On their own k-mesh, these sums have 0.27 states per eV and atom at the Fermi level.", "The resistivity times λ is 10.8 × 10⁻¹⁶ Ω m² in the ab plane and 9.63 along c, with a harmonic mean of 10.4."]}, "run_times": {"this_property": ["r²SCAN single point with band energies (9 atoms, 320 k-points, bands at 78 k-points): 17 s on 4 vCPUs (AMD EPYC).", "r²SCAN single point with band energies, 39 runs (9 atoms, 320 k-points): from 10 s (bands at 134 k-points) to 24 s (bands at 822 k-points) on 16 vCPUs (AMD EPYC), summing to 12 min.", "BoltzTraP2, band interpolation and Boltzmann transport, 5 runs (9 atoms, 5 bands): from 12 s (357 irreducible k-points) to 45 s (2,112 irreducible k-points) on 4 vCPUs (AMD EPYC), summing to 96 s.", "BoltzTraP2, band interpolation and Boltzmann transport, 2 runs (9 atoms, 5 bands): 6.0 min (5,832 irreducible k-points) and 26 min (16,445 irreducible k-points) on 32 vCPUs.", "Together these used 21 vCPU-hours."]}}